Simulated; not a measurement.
{"formula": "Ca2P2S6", "space_group": "R-3", "property": "effective masses", "method": {"name": "r²SCAN+rVV10 without spin–orbit coupling or phonons, as the bare bands' conductivity masses, averaged over each edge's carriers at 300 K", "program": "The DFT code and BoltzTraP2 26.3.1", "known_error": "In our tests against HSE06 with spin–orbit coupling, r²SCAN's mean masses were 8% off for the electrons of 12 semiconductors and 13% off for the holes of nine, which were mostly too light."}, "notes": ["A carrier's mass is the harmonic mean over directions.", "The distance to the next band is the least at one k-point, among the states within 0.1 eV of the edge.", "Coordinates of k are in the reciprocal axes of the conventional cell.", "The remaining notes are on the crystal's structure and ground state.", "The gap in r²SCAN+rVV10 is typically 20 to 30% too narrow, by our tests."], "caution": "The crystal's structure or ground state is in some doubt; see the notes after the results.", "values": {"electron_mass_mₑ": 0.93, "electron_masses_by_direction_mₑ": {"in the ab plane": 0.63, "along c": 32}, "electron_density_of_states_mass_mₑ": 4.0, "effective_density_of_conduction_states_at_300_K_per_cm3": 2e+20, "conduction_bottom_at": "near k = (0.32, 0.33, 0.03)", "distance_to_the_next_conduction_band_eV": 0.73, "hole_mass_mₑ": 2.0, "hole_masses_by_direction_mₑ": {"in the ab plane": 2.3, "along c": 1.6}, "hole_density_of_states_mass_mₑ": 5.8, "effective_density_of_valence_states_at_300_K_per_cm3": 3.5e+20, "valence_top_at": "zone-boundary point k = (0, 0.5, 1)", "distance_to_the_next_valence_band_eV": 0.1}, "structure": {"cell": {"a": 6.496, "c": 19.384}, "sites": [["Ca", "6c", 0, 0, 0.1831], ["P", "6c", 0, 0, 0.443], ["S", "18f", 0.0431, 0.32, 0.5861]], "relaxed_in": "r²SCAN+rVV10", "starting_structure": "a calculated one from the Open Quantum Materials Database"}, "ground_state": {"method": "r²SCAN+rVV10", "program": "dft", "energy_above_hull_meV_per_atom": 74, "magnetic_order": "none"}, "notes_on_the_results": {"notes": ["The remaining notes are on the crystal's structure and ground state.", "The crystal lies 74 meV per atom above another structure of this formula, one from the Materials Project in space group P2_1/c."]}, "run_times": {"this_property": ["r²SCAN+rVV10 single point with band energies, 2 runs (10 atoms, 50 k-points): 6 s (bands at 1 k-point) and 11 s (bands at 43 k-points) on 4 vCPUs (AMD EPYC).", "r²SCAN+rVV10 single point with band energies, 4 runs (10 atoms, 50 k-points): from 6 s (bands at 320 k-points) to 11 s (bands at 278 k-points) on 16 vCPUs (AMD EPYC), summing to 35 s.", "BoltzTraP2, band interpolation and Boltzmann transport (10 atoms, 5 bands, 551 irreducible k-points): 6 s on 4 vCPUs (Intel Xeon).", "Together these used 11 vCPU-minutes."]}}